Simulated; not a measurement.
{"molecule": "TaCl5(NH3)", "what": "The cross section and rate for the ionisation of amminepentachlorotantalum by electrons, with its polarisability, in the gas", "formula": "H3Cl5NTa", "ligands": {"NH3": "ammine"}, "about": "Each species is calculated as one molecule in vacuum, in its lowest form found. Molecules are chosen to fill series, and some have never been made.", "series": ["The ions of TaCl5L (L neutral), in the gas"], "method": {"structure": "The lowest form found of the neutral, a singlet, from starts that the learned potential OrbMol-v2 proposed. It was relaxed in ωB97X-D3(BJ), in PySCF.", "cross_section": "The binary-encounter-Bethe (BEB) model of Kim and Rudd (Phys. Rev. A 50, 3954), a formula with no fitted constant, on the binding and kinetic energies of Hartree–Fock orbitals from PySCF 2.15.1. Those are in def2-TZVP. The level with the largest share (88%) of the orbital that ωB97X-D3(BJ)'s ion lacks is moved to ωB97M-V's vertical ionisation energy, as is any that lies above that, and the others keep Hartree–Fock's energies, which are often too deep. The rates depend strongly on those levels, so they're rougher than the peak. It's the total over all the ions that a collision gives, but leaves out excitation followed by autoionisation. Orbitals of like energies are listed together. Atoms beyond Ne have that basis uncontracted, and SBKJC core potentials, after Huo and Kim (Chem. Phys. Lett. 319, 576). Ionisation from those cores is left out.", "on_G₀W₀'s_levels": "The same sum, on ωB97X-D3(BJ)'s orbitals in that basis, with their binding energies from PySCF's G₀W₀ (density-fitted, by analytic continuation), and with no level moved. Each estimates a band of the photoelectron spectrum, without spin–orbit coupling, though beyond about 20 eV a real band often breaks up into satellites. Levels that DFT puts deeper than 40 eV only keep DFT's energies, and are marked so. A level's make-up is Löwdin's, in the free atoms' orbitals.", "dipole_and_polarisability": "ωB97M-V without its VV10 term, in PySCF, with all electrons in x2c-TZVPPall and diffuse functions. The polarisability is the electronic part alone, from the dipole in small static fields."}, "checks_against_measurements": ["On 1 measured peak cross section of a transition metal's compound, BEB on Hartree–Fock's levels is off by 0.30 Å² (2.0%), but that is too few to judge. BEB on G₀W₀'s levels is off by 9.7%.", "The rates, and the cross sections away from the peak, aren't checked.", "On 23 measured first photoelectron bands of transition metals' compounds (mostly closed shells), G₀W₀ is off by a mean of 0.25 eV (2.6%) and at most 0.7 eV, which passes the limit of 5% that was set beforehand. Their deeper levels aren't checked.", "On 16 measured polarisabilities (of hydrides, halides, three metallocenes and OsO4), ωB97M-V is off by a mean of 0.31 Å³ (3.6%), which passes the limit of 6% that was set beforehand, as do its trends. It had no case like this one, so this counts as unchecked."], "vertical_ionisation_energy_eV": {"ωB97M-V": 10.73, "PBE0-D3(BJ)": 10.21, "r²SCAN-D4": 9.91, "B2GP-PLYP-D3(BJ)": 10.39, "CCSD(T)": 10.61}, "Hartree–Fock_orbitals_[binding_eV,kinetic_eV,electrons]": [[11.7, 26.0, 2, "moved to the ionisation energy"], [12.4, 24.7, 10], [12.8, 27.5, 2], [14.0, 24.7, 4], [14.4, 21.9, 4], [14.8, 20.4, 2], [14.8, 27.9, 2], [15.7, 26.3, 4], [17.1, 33.3, 2], [20.2, 36.0, 4], [29.4, 15.9, 8], [30.2, 14.7, 2], [34.2, 49.3, 2], [53.6, 46.8, 6], [92.8, 36.3, 2], [425.9, 601.8, 2]], "BEB_cross_section_Å²": {"12 eV": 0.16, "15 eV": 2.11, "20 eV": 7.3, "30 eV": 14.4, "50 eV": 20.2, "70 eV": 21.4, "100 eV": 20.7, "200 eV": 16.3, "500 eV": 9.47, "1000 eV": 5.71}, "its_peak": {"eV": 74, "Å²": 21.4}, "BEB_rate_coefficient_for_Maxwellian_electrons_m³_per_s": {"kT = 2 eV": {"value": 2.9e-16, "with_the_methods'_highest_and_lowest_ionisation_energies": [2.9e-16, 3.5e-16]}, "kT = 3 eV": {"value": 3.1e-15, "with_the_methods'_highest_and_lowest_ionisation_energies": [3.1e-15, 3.4e-15]}, "kT = 5 eV": {"value": 2.4e-14, "with_the_methods'_highest_and_lowest_ionisation_energies": [2.4e-14, 2.6e-14]}, "kT = 10 eV": {"value": 1.4e-13, "with_the_methods'_highest_and_lowest_ionisation_energies": [1.4e-13, 1.4e-13]}}, "on_G₀W₀'s_levels": {"G₀W₀_levels_[binding_eV,kinetic_eV,electrons,make-up]": [[10.7, 26.3, 2, "100% Cl 3p"], [11.4, 25.0, 10, "99% Cl 3p"], [11.7, 29.2, 2, "82% Cl 3p"], [12.8, 24.8, 4, "95% Cl 3p"], [13.2, 22.8, 4, "76% Cl 3p, 22% Ta 5d"], [13.5, 20.9, 2, "74% Cl 3p, 25% Ta 5d"], [13.5, 28.2, 2, "77% Cl 3p"], [14.0, 27.4, 2, "68% Cl 3p, 25% Ta 5d"], [14.3, 26.6, 2, "68% Cl 3p"], [15.4, 32.1, 2, "47% N 2p, 30% Cl 3p"], [18.9, 36.5, 4, "65% N 2p, 29% H 1s"], [24.6, 15.9, 8, "92% Cl 3s"], [25.3, 14.9, 2, "81% Cl 3s"], [29.9, 49.9, 2, "60% N 2s, 34% H 1s"], [48.2, 46.6, 6, "98% Ta 5p", "DFT's"], [82.8, 36.7, 2, "98% Ta 5s", "DFT's"], [394.4, 601.4, 2, "100% N 1s", "DFT's"]], "BEB_cross_section_Å²": {"12 eV": 0.477, "15 eV": 3.79, "20 eV": 9.93, "30 eV": 17.9, "50 eV": 24.0, "70 eV": 25.0, "100 eV": 23.9, "200 eV": 18.5, "500 eV": 10.6, "1000 eV": 6.39}, "its_peak": {"eV": 69, "Å²": 25.0}, "BEB_rate_coefficient_for_Maxwellian_electrons_m³_per_s": {"kT = 2 eV": 5e-16, "kT = 3 eV": 4.8e-15, "kT = 5 eV": 3.4e-14, "kT = 10 eV": 1.8e-13}, "agreement": "Its first level, at 10.74 eV, is within 1% of ωB97M-V's vertical ionisation energy. Its peak is 17% above that on Hartree–Fock's levels, and its rate at kT = 3 eV is 53% above theirs."}, "in_ωB97M-V": {"dipole_moment_D": 4.21, "mean_polarisability_Å³": 19.3}, "atoms_in_ωB97X-D3(BJ)_Å": "Ta 0.000 0.000 0.000; Cl -0.387 1.962 1.197; Cl 1.122 0.904 -1.748; Cl 0.053 -2.220 -0.704; Cl 1.833 -0.430 1.372; Cl -2.155 0.172 -0.872; N -1.110 -0.953 1.804; H -0.706 -1.858 2.023; H -1.031 -0.356 2.622; H -2.095 -1.081 1.590", "run_times": ["ωB97X-D3(BJ) relaxations of a neutral species, with its vibrations, and its single points in four functionals and with spin–orbit coupling, and its ions at that structure, its Hartree–Fock orbitals and its dipole in small fields, in PySCF (10 atoms): 1,622 s on 8 vCPUs (Intel Xeon).", "ωB97X-D3(BJ) single points of a neutral and its cation, with the neutral's Hartree–Fock orbitals and G0W0 levels, in PySCF (10 atoms): 172 s on 8 vCPUs (Intel Xeon)."]}